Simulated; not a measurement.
{"formula": "C10H9BrN4OS", "space_group": "P-1", "property": "orbital make-up of the electronic states", "method": {"name": "r²SCAN+rVV10, with Löwdin's projections of the states", "program": "our DFT code", "known_error": "In our tests on 61 crystals, our DFT code and VASP agreed within 0.05 eV on a centre and 1 point on a share nine times in ten, but another choice of orbitals often changes a share by 10 to 60% of itself, and typically moves a centre by 0.1 eV, or by 0.3 for an early metal's d and 0.7 for a metal's p."}, "notes": ["Our DFT code projects the states on free atoms' orbitals, made orthogonal by Löwdin's method, and our own script averages over energy, so counts and shares are approximate.", "A shell's centre is the mean energy of the middle 80% of its filled states, over all its element's atoms, and its marks are the means around their 10% and 90% points. Its count includes its share of the bonds, so a formally empty shell has one too.", "Energies are from the valence-band top, and states are counted down to −12 eV. A shell may have gaps between its marks, so its centre is a mean and needn't be a level. Weight in a distant band can pull a mark far out, and the centre too.", "The shares of the highest filled and the lowest empty state are means over any states that are degenerate with them. Those within 0.3 eV can differ, since a flatter band nearby can outweigh that state.", "The rest of the states lies in shells that aren't named, such as most elements' outer s, or in no orbital, as between the atoms.", "These states are calculated without spin–orbit coupling, which would split Br 4p.", "The remaining notes are on the crystal's structure and ground state.", "In a crystal of molecules, the gap in r²SCAN+rVV10 was typically 35 to 45% narrower than by G₀W₀ in our tests."], "caution": "Some of these results are doubtful; see the notes after them.", "structure": {"cell": {"a": 6.732, "b": 6.957, "c": 12.339, "alpha": 82.98, "beta": 87.71, "gamma": 82.46}, "sites": [["C", "2i", 0.0614, 0.2292, 0.4798], ["C", "2i", 0.0857, 0.2449, 0.7506], ["C", "2i", 0.1628, 0.1595, 0.8543], ["C", "2i", 0.1937, 0.2847, 0.9322], ["C", "2i", 0.1969, 0.9543, 0.8828], ["C", "2i", 0.2221, 0.6758, 0.4291], ["C", "2i", 0.2531, 0.2058, 0.0352], ["C", "2i", 0.2561, 0.88, 0.9884], ["C", "2i", 0.2704, 0.1433, 0.4624], ["C", "2i", 0.2829, 0.004, 0.0641], ["H", "2i", 0.0489, 0.4034, 0.7362], ["H", "2i", 0.1214, 0.8971, 0.744], ["H", "2i", 0.1678, 0.4414, 0.9092], ["H", "2i", 0.2802, 0.7234, 0.0099], ["H", "2i", 0.3021, 0.1383, 0.3756], ["H", "2i", 0.2969, -0.0029, 0.5069], ["H", "2i", 0.3285, 0.9436, 0.1459], ["H", "2i", 0.3571, 0.5515, 0.5787], ["H", "2i", 0.373, 0.2299, 0.4954], ["O", "2i", 0.1711, 0.8263, 0.8139], ["N", "2i", 0.0277, 0.7658, 0.4182], ["N", "2i", 0.0587, 0.135, 0.676], ["N", "2i", 0.0632, 0.6851, 0.5949], ["N", "2i", 0.2351, 0.6287, 0.538], ["S", "2i", 0.3987, 0.6447, 0.331], ["Br", "2i", 0.2993, 0.3687, 0.1422]], "relaxed_in": "r²SCAN+rVV10", "starting_structure": "a measured one from the Crystallography Open Database"}, "values": {"filled_shells": {"C 2p": {"electrons_per_atom": 2.6, "centre_eV": -5.44, "lower_mark_eV": -9.8, "upper_mark_eV": -1.5}, "H 1s": {"electrons_per_atom": 0.6, "centre_eV": -6.35, "lower_mark_eV": -10.2, "upper_mark_eV": -3.5}, "O 2p": {"electrons_per_atom": 4.6, "centre_eV": -5.03, "lower_mark_eV": -9.6, "upper_mark_eV": -1.4}, "N 2p": {"electrons_per_atom": 3.2, "centre_eV": -5.58, "lower_mark_eV": -10.3, "upper_mark_eV": -1.4}, "S 3p": {"electrons_per_atom": 4.4, "centre_eV": -1.72, "lower_mark_eV": -5.4, "upper_mark_eV": -0.3}, "Br 4p": {"electrons_per_atom": 5.0, "centre_eV": -2.4, "lower_mark_eV": -5.5, "upper_mark_eV": -1.0}}, "shares_within_0.3_eV_of_the_valence_band_top_percent": {"C 2p": 42, "S 3p": 19, "N 2p": 14, "Br 4p": 14, "O 2p": 11, "the rest": 2}, "shares_within_0.3_eV_of_the_conduction_band_bottom_percent": {"C 2p": 71, "N 2p": 21, "O 2p": 3, "S 3p": 1, "the rest": 4}, "shares_of_the_highest_filled_state_percent": {"C 2p": 61, "Br 4p": 21, "O 2p": 13, "N 2p": 4, "the rest": 1}, "shares_of_the_lowest_empty_state_percent": {"C 2p": 71, "N 2p": 20, "O 2p": 3, "H 1s": 1, "the rest": 4}}, "ground_state": {"method": "r²SCAN+rVV10", "program": "our DFT code", "energy_above_hull_meV_per_atom": 306, "magnetic_order": "none"}, "notes_on_the_results": {"notes": ["What a shell has below the lowest energy that is counted, as in the 2s bands of N, O and F, is left out, so its count can be short. That limit may run through a band here, so the marks and centres of H 1s and N 2p may depend on it.", "The remaining notes are on the crystal's structure and ground state.", "Its volume ends 5% smaller than in the measured structure from which it began. The calculation leaves out thermal and zero-point expansion."]}, "run_times": {"this_property": ["Our DFT code, r²SCAN+rVV10 single point with density of states (52 atoms, 48 k-points, 360-point k-mesh for the density of states): 2.9 min on 16 vCPUs (Intel Xeon)."]}}